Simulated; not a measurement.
{"formula": "Mg2Ta2VO8", "space_group": "C2/c", "property": "band gap and magnetic moments under pressure", "method": {"name": "r²SCAN+U (U = 1 eV on V), from cells of slightly less and more volume with the shape and atoms relaxed, at 0 K", "program": "dft", "known_error": "In our tests of r²SCAN on nine mostly stiff crystals without moments, the gap's dE/d ln V was on average 1.0 eV from the measured one and its dE/dP 7 meV per GPa, though a soft crystal's error per GPa can be many times that, and those tests say nothing of a magnet's slopes."}, "notes": ["The slopes leave out spin–orbit coupling, which can change them.", "The remaining notes are on the crystal's structure and ground state.", "In our tests on oxides, the gap in r²SCAN with a U missed measured ones by 0.5 eV on average, and was about as often too wide as too narrow.", "r²SCAN+U can choose the wrong magnetic order, or give one to a crystal that really has none."], "structure": {"cell": {"a": 19.021, "b": 5.955, "c": 5.157, "beta": 89.65}, "sites": [["Mg", "8f", 0.2279, 0.1419, 0.2462], ["Ta", "8f", 0.1167, 0.3355, 0.7472], ["V", "4e", 0, 0.1418, 0.25], ["O", "8f", 0.0602, 0.1257, 0.5941], ["O", "8f", 0.0717, 0.3897, 0.0831], ["O", "8f", 0.1869, 0.397, 0.4564], ["O", "8f", 0.1914, 0.1459, 0.8834]], "relaxed_in": "r²SCAN+U (U = 1 eV on V)", "starting_structure": "a calculated one from the Materials Project"}, "values": {"gap_slope_with_pressure_meV_per_GPa": -33.5, "gap_slope_with_log_volume_eV": 5.08, "least_direct_gap_slope_with_log_volume_eV": 5.0, "log_moment_slope_with_log_volume": 0.23, "hydrostatic_bulk_modulus_GPa": 152}, "ground_state": {"method": "r²SCAN+U", "program": "dft", "energy_above_hull_meV_per_atom": 10, "band_gap_eV": 1.73, "band_gap_with_spin_orbit_eV": 1.7, "magnetic_order": "antiferromagnetic"}, "notes_on_the_results": {"notes": ["With 2% less and more volume (steps of 0.02 in ln V), and the shape and atoms relaxed, in the same magnetic order, the pressure changes by +3.17 and −2.90 GPa, which is a bulk modulus of 152 GPa. Each 1% of volume changes a by 0.41%, b by 0.27% and c by 0.33%, and the angles too.", "The r²SCAN+U gap changes by −100 meV when squeezed and by +103 meV when stretched, so dE/d ln V is 5.08 eV and dE/dP is −33.5 meV per GPa.", "The least direct gap changes by −96 meV when squeezed and by +104 meV when stretched, so its dE/d ln V is 5.00 eV and its dE/dP is −32.9 meV per GPa.", "The integral of the spin density's size, which is 0.23 μB per atom, changes by −0.47% when squeezed and by +0.44% when stretched, so d ln m/d ln V is 0.23."]}, "run_times": {"this_property": ["r²SCAN+U relaxation in a fixed cell, 7 runs (26 atoms, 128 k-points, spin-polarised): from 75 s (2 steps) to 8.0 min (7 steps) on 16 vCPUs (AMD EPYC), summing to 34 min.", "r²SCAN+U single point with band energies, 3 runs (26 atoms, 128 k-points, spin-polarised): from 61 s to 1.8 min (both of those: bands at 61 k-points) on 16 vCPUs (AMD EPYC), summing to 4.1 min.", "Together these used 10 vCPU-hours."]}}